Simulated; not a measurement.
{"material": "amorphous SiO₂/largely crystalline HfO₂ with an oxide layer of 75% Th and 25% Ba", "family": "dipole layers between amorphous silica and largely crystalline hafnia", "design": {"dopant": "Th", "codopant": "Ba", "share": 25}, "added_cations_1e14_per_cm2": {"Ba": 1.81, "Th": 5.44}, "method": "Learned potentials made this structure. NEP89 quenched the two films, and PET-MAD relaxed them, and then, with every mass set to 25 u, melted the middle of the stack at 5000 K, held it at 3200 K for 4.5 ps, cooled it to 1400 K in 9 ps and then to 100 K, and relaxed it. r²SCAN at 500 eV (PAW, Γ point, dipole correction) then relaxed it for up to 12 steps, towards 0.12 eV/Å. Atoms tagged 0 stayed where the potentials put them, and those tagged 2 moved as one body. The undoped stacks' and crystalline oxides' values were calculated beforehand in the DFT code, with the same PAW files. A threshold shift is the vacuum step of a blank, which is the same stack with a layer of HfO₂, less this stack's.", "check_against_measurements": "This method missed its check: for six elements, differences between mean shifts were 0.32 V off, where 0.25 was allowed and predicting no change gives 0.44. That supports a large change's direction, and not its size. The other quantities are unchecked. No measured shift was compared for Ba. No measured shift was compared for Th.", "limits": "There is no silicon channel, gate metal or fixed charge, and the layer was put at the interface by hand. The potentials have no explicit long-range electrostatics. PET-MAD's energies favour large dipoles more than r²SCAN's do, so it probably exaggerates differences between layers. The slab's free faces can set its gap. The melt's height is fixed by an assumed volume for each oxide, which the added thickness mostly repeats.", "note": "This is one small glass. Its step scatters from glass to glass by 0.6 to 1.2 V, depending on the layer, so only the mean of many is a prediction. A state's shares are as the DFT code divides it among the atoms, and another division would give other shares.", "zero_of_the_shifts": "The blank only adds HfO₂ to HfO₂, which should shift nothing, yet its vacuum step lies 0.26 ± 0.05 V from that of the stack with no layer, for an unknown cause. So the zero of these shifts is unsure by about that much, and those from the blank were mostly more negative than the measured ones.", "threshold_shift_of_all_cells_V": {"mean": -0.793, "standard_error": 0.072, "cells": 128, "mean_from_the_stack_with_no_layer": -0.529}, "r2SCAN": {"vacuum_step_hafnia_less_silica_eV": -0.51, "slab_gap_eV": 4.153, "highest_filled_state_shares": {"O": 0.94, "Si": 0.0, "Hf": 0.04, "Th": 0.01, "Ba": 0.0}, "lowest_empty_state_shares": {"O": 0.57, "Si": 0.39, "Hf": 0.01, "Th": 0.03, "Ba": 0.01}, "threshold_shift_V": -1.876, "largest_force_left_eV_per_angstrom": 0.331, "dopants": {"Ba": {"effective_coordination_number": 6.4, "oxygen_bond_angstrom": 2.787, "share_of_its_oxygens_on_Si": 0.56, "share_of_its_oxygens_on_Hf": 0.5}, "Th": {"effective_coordination_number": 5.93, "oxygen_bond_angstrom": 2.351, "share_of_its_oxygens_on_Si": 0.37, "share_of_its_oxygens_on_Hf": 0.63}}, "Si_O_Si_bridges": 41, "oxygens_on_one_Si": 14, "O_O_bonds": 0}, "structure_from_the_learned_potentials": {"cell_angstrom": [10.5, 10.5, 30.0], "elements": "O Si Si Si O O O Si O O O Si Si O Si O Si Si Si O Si O O Si O O O Si Si O O O O O Si O O Si O O Si O O O O Si O O Si O O O O Si O Si O O O Si Si O O Si O O O O O O O O Hf O O Hf O O O O Hf O O Hf Hf O Hf O O O Hf O Hf O O O O O Hf O Hf O O O Hf O O Hf O O Hf Hf O O Hf O O O O Hf Hf O O O O Hf O Hf O O Hf O O O Hf O O O Hf O Hf O O Hf O O Th Ba Th O Th Th Ba O O O O O O O O O Th O Th O", "tags": "1110001111100100011011100101100111000101100000110010101100000111001000012121221112122112221111122121211122121111212222112211112222121122222211211111111111111111111111", "positions_angstrom": [[4.687, 2.452, 13.419], [5.98, 3.344, 13.923], [5.274, 5.842, 9.701], [1.159, 3.825, 6.257], [6.919, 7.622, 6.272], [6.469, 1.469, 6.494], [10.434, 4.261, 10.227], [9.853, 3.079, 11.189], [6.002, 9.602, 16.202], [8.559, 9.569, 10.793], [1.541, 9.069, 13.611], [8.874, 3.632, 6.582], [10.361, 4.846, 8.758], [5.148, 10.429, 13.655], [3.841, 4.795, 6.061], [1.033, 4.197, 7.844], [7.846, 0.888, 7.171], [7.517, 9.671, 9.589], [4.442, 9.999, 10.359], [4.77, 3.497, 5.662], [7.424, 4.839, 11.666], [10.107, 1.596, 10.441], [4.367, 6.902, 10.475], [8.081, 8.376, 7.156], [1.217, 0.791, 8.494], [9.356, 4.546, 14.763], [1.856, 8.238, 7.674], [5.416, 9.148, 14.7], [0.372, 0.209, 9.786], [8.982, 2.022, 6.876], [10.392, 9.069, 9.126], [6.301, 4.42, 12.745], [3.697, 9.067, 11.445], [5.596, 4.077, 15.315], [2.26, 1.358, 7.391], [3.602, 4.779, 7.66], [3.718, 9.927, 8.884], [0.198, 4.549, 13.837], [2.317, 4.683, 5.468], [8.26, 3.426, 11.312], [4.236, 1.016, 12.821], [7.567, 8.204, 8.716], [1.594, 2.268, 6.242], [10.159, 4.002, 5.631], [4.715, 6.122, 5.739], [6.066, 3.047, 6.545], [1.734, 7.356, 11.05], [6.012, 9.689, 10.15], [0.318, 7.854, 8.15], [0.245, 6.421, 8.923], [1.099, 10.173, 11.144], [8.157, 9.908, 6.615], [2.642, 0.918, 13.04], [4.162, 3.597, 8.602], [0.298, 6.113, 13.281], [3.274, 7.472, 11.518], [7.372, 3.883, 6.02], [3.384, 2.216, 8.203], [7.768, 0.681, 8.757], [3.17, 9.232, 7.508], [5.41, 7.195, 6.749], [4.379, 4.424, 9.956], [6.713, 5.466, 10.34], [1.365, 10.458, 12.768], [5.585, 6.609, 8.264], [2.811, 0.039, 6.614], [4.487, 0.924, 11.198], [9.612, 7.793, 7.029], [8.996, 4.578, 7.905], [4.389, 8.449, 6.817], [5.712, 3.369, 8.117], [3.992, 8.583, 15.209], [4.032, 10.411, 24.103], [7.276, 2.453, 14.288], [5.504, 10.412, 22.718], [2.93, 10.468, 20.264], [2.739, 8.669, 24.475], [8.024, 6.911, 22.524], [6.567, 8.228, 14.07], [3.866, 8.476, 19.844], [8.102, 10.327, 20.383], [8.028, 3.412, 22.525], [1.448, 6.91, 18.948], [4.032, 3.412, 24.106], [6.616, 5.165, 23.01], [6.304, 1.728, 17.101], [0.204, 5.202, 19.267], [5.499, 6.913, 22.716], [10.433, 1.662, 24.526], [10.432, 8.663, 24.528], [5.52, 1.62, 19.052], [9.339, 5.106, 20.735], [8.294, 3.342, 20.343], [6.805, 5.306, 20.814], [4.334, 3.414, 18.706], [2.779, 10.413, 22.517], [5.18, 8.661, 24.531], [1.552, 8.633, 20.92], [9.284, 3.412, 24.106], [3.992, 5.289, 20.438], [1.366, 5.166, 23.004], [1.626, 1.673, 20.716], [9.469, 3.75, 18.53], [4.064, 0.245, 18.535], [1.369, 1.664, 23.003], [0.248, 6.915, 22.713], [1.521, 5.099, 20.873], [6.619, 1.662, 23.011], [1.437, 10.156, 18.918], [6.915, 8.58, 20.875], [7.624, 0.155, 17.053], [8.132, 6.985, 20.477], [5.504, 3.413, 22.719], [1.562, 4.494, 14.724], [1.368, 8.664, 23.002], [0.253, 10.414, 22.712], [10.431, 5.164, 24.529], [5.177, 5.163, 24.532], [3.306, 6.633, 16.784], [2.874, 3.342, 20.312], [9.282, 6.913, 24.106], [8.03, 10.406, 22.525], [5.875, 6.785, 18.439], [0.069, 3.4, 12.617], [1.593, 3.605, 18.704], [0.185, 8.575, 19.262], [2.777, 3.414, 22.522], [9.287, 10.41, 24.105], [7.99, 5.165, 24.479], [7.993, 1.664, 24.48], [0.088, 9.777, 15.154], [2.737, 5.168, 24.475], [4.115, 1.686, 20.602], [9.297, 1.588, 20.184], [6.618, 8.663, 23.009], [2.772, 6.922, 22.52], [0.252, 3.415, 22.713], [2.74, 1.665, 24.474], [4.029, 6.914, 24.104], [5.181, 1.662, 24.532], [2.776, 6.94, 20.472], [9.245, 9.982, 18.501], [7.99, 8.662, 24.482], [5.556, 5.054, 19.247], [9.415, 6.892, 18.882], [3.462, 6.84, 12.972], [7.78, 3.621, 16.388], [3.306, 3.347, 16.198], [0.224, 1.553, 18.308], [7.697, 5.868, 16.353], [4.478, 8.351, 17.6], [10.093, 7.538, 11.533], [7.917, 0.227, 12.998], [6.742, 10.39, 18.886], [0.047, 0.562, 13.482], [8.939, 1.679, 16.837], [0.256, 7.826, 15.718], [9.394, 8.512, 13.273], [8.387, 6.019, 12.221], [6.845, 1.668, 20.808], [0.937, 0.521, 16.396], [8.633, 9.68, 15.56], [2.245, 6.954, 14.807], [6.896, 3.532, 18.88], [8.507, 6.999, 14.774], [9.407, 8.688, 20.764]]}, "structure_after_r2SCAN": {"cell_angstrom": [10.5, 10.5, 30.0], "elements": "O Si Si Si O O O Si O O O Si Si O Si O Si Si Si O Si O O Si O O O Si Si O O O O O Si O O Si O O Si O O O O Si O O Si O O O O Si O Si O O O Si Si O O Si O O O O O O O O Hf O O Hf O O O O Hf O O Hf Hf O Hf O O O Hf O Hf O O O O O Hf O Hf O O O Hf O O Hf O O Hf Hf O O Hf O O O O Hf Hf O O O O Hf O Hf O O Hf O O O Hf O O O Hf O Hf O O Hf O O Th Ba Th O Th Th Ba O O O O O O O O O Th O Th O", "tags": "1110001111100100011011100101100111000101100000110010101100000111001000012121221112122112221111122121211122121111212222112211112222121122222211211111111111111111111111", "positions_angstrom": [[4.405, 2.552, 12.96], [5.632, 3.438, 13.59], [5.353, 5.808, 9.696], [1.159, 3.825, 6.257], [6.919, 7.622, 6.272], [6.469, 1.469, 6.494], [10.418, 4.257, 10.227], [9.847, 3.064, 11.19], [5.883, 9.45, 15.807], [8.643, 9.652, 10.735], [1.389, 8.98, 13.353], [8.874, 3.632, 6.582], [10.361, 4.846, 8.758], [4.837, 10.492, 13.591], [3.841, 4.795, 6.061], [1.033, 4.197, 7.844], [7.846, 0.888, 7.171], [7.547, 9.672, 9.586], [4.451, 9.905, 10.333], [4.77, 3.497, 5.662], [7.446, 4.825, 11.554], [10.125, 1.605, 10.429], [4.629, 6.83, 10.676], [8.081, 8.376, 7.156], [1.217, 0.791, 8.494], [9.182, 4.66, 14.646], [1.856, 8.238, 7.674], [5.094, 9.06, 14.424], [0.316, 0.203, 9.74], [8.982, 2.022, 6.876], [10.392, 9.069, 9.126], [6.19, 4.588, 12.556], [3.756, 8.979, 11.457], [5.091, 4.016, 14.984], [2.26, 1.358, 7.391], [3.602, 4.779, 7.66], [3.718, 9.927, 8.884], [0.09, 4.561, 13.838], [2.317, 4.683, 5.468], [8.247, 3.384, 11.303], [4.036, 1.031, 12.607], [7.567, 8.204, 8.716], [1.594, 2.268, 6.242], [10.159, 4.002, 5.631], [4.715, 6.122, 5.739], [6.066, 3.047, 6.545], [1.923, 7.204, 10.917], [6.044, 9.686, 10.19], [0.318, 7.854, 8.15], [0.245, 6.421, 8.923], [1.146, 10.124, 11.006], [8.157, 9.908, 6.615], [2.459, 0.932, 12.944], [4.162, 3.597, 8.602], [0.423, 6.072, 13.242], [3.384, 7.364, 11.578], [7.372, 3.883, 6.02], [3.384, 2.216, 8.203], [7.768, 0.681, 8.757], [3.17, 9.232, 7.508], [5.41, 7.195, 6.749], [4.388, 4.435, 9.946], [6.838, 5.356, 10.145], [1.236, 10.419, 12.616], [5.585, 6.609, 8.264], [2.811, 0.039, 6.614], [4.335, 0.878, 11.026], [9.612, 7.793, 7.029], [8.996, 4.578, 7.905], [4.389, 8.449, 6.817], [5.712, 3.369, 8.117], [3.766, 8.47, 15.176], [3.323, 10.337, 23.476], [6.912, 2.506, 13.918], [4.795, 10.338, 22.091], [2.339, 10.399, 19.723], [2.03, 8.595, 23.848], [7.315, 6.836, 21.896], [6.157, 8.187, 13.602], [3.332, 8.486, 19.518], [7.57, 10.246, 19.847], [7.318, 3.337, 21.898], [0.91, 6.789, 18.306], [3.323, 3.338, 23.478], [5.907, 5.09, 22.382], [5.882, 1.635, 16.594], [-0.408, 5.156, 18.686], [4.79, 6.839, 22.088], [9.724, 1.587, 23.899], [9.723, 8.589, 23.901], [4.978, 1.629, 18.499], [8.691, 5.094, 20.132], [7.578, 3.385, 19.768], [6.116, 5.119, 20.215], [3.726, 3.291, 18.093], [2.069, 10.339, 21.89], [4.471, 8.586, 23.904], [0.886, 8.478, 20.293], [8.575, 3.337, 23.479], [3.415, 5.184, 19.842], [0.656, 5.092, 22.377], [0.986, 1.618, 20.107], [8.846, 3.695, 17.99], [3.605, 0.144, 17.985], [0.66, 1.59, 22.375], [-0.461, 6.841, 22.086], [0.902, 5.063, 20.27], [5.91, 1.588, 22.384], [0.901, 10.086, 18.376], [6.24, 8.586, 20.283], [7.334, 0.144, 16.589], [7.428, 6.886, 19.79], [4.795, 3.339, 22.091], [1.39, 4.413, 14.822], [0.659, 8.59, 22.374], [-0.456, 10.34, 22.085], [9.721, 5.089, 23.901], [4.468, 5.089, 23.904], [3.589, 6.418, 17.244], [2.299, 3.304, 19.728], [8.573, 6.838, 23.478], [7.321, 10.332, 21.898], [5.992, 6.85, 18.324], [0.037, 3.399, 12.629], [0.994, 3.544, 18.16], [-0.361, 8.468, 18.633], [2.067, 3.34, 21.894], [8.578, 10.336, 23.477], [7.281, 5.09, 23.852], [7.284, 1.59, 23.853], [-0.069, 9.669, 14.92], [2.027, 5.094, 23.848], [3.481, 1.618, 20.011], [8.612, 1.586, 19.632], [5.908, 8.588, 22.381], [2.063, 6.848, 21.892], [-0.458, 3.34, 22.086], [2.031, 1.591, 23.847], [3.32, 6.84, 23.476], [4.471, 1.588, 23.904], [2.204, 6.84, 19.827], [8.773, 10.002, 17.987], [7.281, 8.588, 23.854], [4.835, 5.119, 18.451], [8.874, 6.817, 18.238], [3.373, 6.772, 13.068], [7.337, 3.595, 16.018], [2.874, 2.464, 15.633], [-0.282, 1.563, 17.905], [7.01, 5.838, 15.829], [4.607, 8.528, 17.627], [10.345, 7.534, 11.576], [7.743, 0.256, 12.845], [6.228, 10.29, 18.323], [-0.132, 0.486, 13.227], [8.575, 1.661, 16.254], [0.468, 7.921, 15.743], [9.306, 8.41, 13.217], [8.414, 6.003, 12.107], [6.164, 1.655, 20.192], [0.705, 0.647, 15.957], [8.457, 9.519, 15.28], [2.231, 6.728, 14.971], [6.241, 3.581, 18.222], [8.023, 6.995, 14.437], [8.753, 8.58, 20.093]]}, "run_times": ["melt and quench of 2 cells with the learned potential PET-MAD, 64 runs (166 atoms): 2,287 to 4,981 s each on 4 vCPUs (AMD EPYC, Intel Xeon).", "r²SCAN relaxation, 128 runs (166 atoms): 161 to 1,592 s each on 16 vCPUs (AMD EPYC, Intel Xeon).", "HSE06 single point, 4 runs (166 atoms): 442 to 631 s each on 16 vCPUs (AMD EPYC)."]}